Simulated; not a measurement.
{"formula": "Hf2Ir6B", "space_group": "Fm-3m", "property": "orbital make-up of the electronic states", "method": {"name": "r²SCAN, with Löwdin's projections of the states", "program": "our DFT code", "known_error": "In our tests on 61 crystals, our DFT code and VASP agreed within 0.05 eV on a centre and 1 point on a share nine times in ten, but another choice of orbitals often changes a share by 10 to 60% of itself, and typically moves a centre by 0.1 eV, or by 0.3 for an early metal's d and 0.7 for a metal's p."}, "notes": ["Our DFT code projects the states on free atoms' orbitals, made orthogonal by Löwdin's method, and our own script averages over energy, so counts and shares are approximate.", "A shell's centre is the mean energy of the middle 80% of its filled states, over all its element's atoms, and its marks are the means around their 10% and 90% points. Its count includes its share of the bonds, so a formally empty shell has one too.", "Energies are from the Fermi level, and states are counted down to −12 eV, or −17 for Hf 5d and B 2p. A shell may have gaps between its marks, so its centre is a mean and needn't be a level. Weight in a distant band can pull a mark far out, and the centre too.", "Densities of states are of both spins, and are converged to about 5%, except beside narrow peaks and in dips. Those at the Fermi level are averaged over about 0.1 eV, so beside a steep edge they take in its tail.", "The rest of the states lies in shells that aren't named, such as most elements' outer s, or in no orbital, as between the atoms. Most metals' empty p shells aren't projected on, so their neighbours' counts and shares take in part of that weight.", "These states are calculated without spin–orbit coupling, which would split Hf 5d and Ir 5d."], "structure": {"cell": {"a": 8.047}, "sites": [["Hf", "8c", 0.25, 0.25, 0.25], ["Ir", "24e", 0.2576, 0, 0], ["B", "4a", 0, 0, 0]], "relaxed_in": "r²SCAN", "starting_structure": "a calculated one from the Open Quantum Materials Database"}, "values": {"filled_shells": {"Hf 5d": {"electrons_per_atom": 2.9, "centre_eV": -3.74, "lower_mark_eV": -6.6, "upper_mark_eV": -1.4}, "Ir 5d": {"electrons_per_atom": 7.9, "centre_eV": -3.67, "lower_mark_eV": -6.3, "upper_mark_eV": -1.4}, "B 2p": {"electrons_per_atom": 2.6, "centre_eV": -6.11, "lower_mark_eV": -8.2, "upper_mark_eV": -2.2}}, "states_at_the_fermi_level_per_eV_per_atom": 0.34, "mean_states_per_eV_per_atom_in_ranges_from_the_fermi_level": {"−1.5 to 0 eV": 0.46, "−0.3 to 0 eV": 0.29, "0 to 0.3 eV": 0.41, "0 to 1.5 eV": 0.28}, "shares_at_the_fermi_level_percent": {"Ir 5d": 89, "Hf 5d": 4, "B 2p": 2, "the rest": 5}, "states_at_the_fermi_level_per_eV_per_atom_of_its_element": {"Hf 5d": 0.067, "Ir 5d": 0.45, "B 2p": 0.061}}, "ground_state": {"method": "r²SCAN", "program": "our DFT code", "energy_above_hull_meV_per_atom": 0, "magnetic_order": "none"}, "notes_on_the_results": {"notes": ["Within 1.5 eV of the Fermi level the density of states, per eV and atom and averaged over about 0.1 eV, is highest (1.46) at the lower end of that range. Within 1.5 eV of the Fermi level it is lowest (0.031) at +1.10 eV."]}, "run_times": {"this_property": ["Our DFT code, r²SCAN single point with density of states (9 atoms, 8×8×8 k-mesh, 14×14×14 k-mesh for the density of states): 29 s on 4 vCPUs (AMD EPYC)."]}}